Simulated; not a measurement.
{"formula": "RhIrPt", "space_group": "I4mm", "property": "band gap", "method": {"name": "HSE06, without phonons or spin–orbit coupling", "program": "dft", "known_error": "In our tests HSE06 closed several narrow gaps, of up to 0.3 eV, and an optical one of 0.75 eV. A zero can also be false where the real crystal has a lower symmetry."}, "values": {"band_gap_eV": 0.0, "band_gap_with_spin_orbit_eV": null}, "structure": {"cell": {"a": 2.726, "c": 11.642}, "sites": [["Rh", "2a", 0, 0, 0], ["Ir", "2a", 0, 0, 0.3439], ["Pt", "2a", 0, 0, 0.6731]], "relaxed_in": "r²SCAN", "starting_structure": "a calculated one from the Alexandria database"}, "ground_state": {"method": "r²SCAN", "program": "dft", "energy_above_hull_meV_per_atom": 43, "band_gap_eV": 0.0, "band_gap_with_spin_orbit_eV": 0.0, "magnetic_order": "none"}, "notes_on_the_results": {"notes": ["HSE06 with spin–orbit coupling wasn't run, since so plain a metal would have no gap with it either."]}, "run_times": {"this_property": ["HSE06 single point with band energies (3 atoms, 512 k-points, bands at 8 k-points): 11 s on 16 vCPUs (Intel Xeon)."]}}